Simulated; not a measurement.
{"title": "Infrared bands before and after a step. AsH₃(g) → AsH₂* + H*, at the two atoms of one dimer (bare Si and bare Si) on Si(001)-2×1", "sort": "dissociative adsorption", "process": "epitaxy on Si from the vapour, or its doping, pretreatment or contamination", "equation": "AsH₃(g) → AsH₂* + H*", "surface": "Si(001)-2×1: rows of dimers, eight to a cell. It is clean. The site is the two atoms of one dimer (Si and Si), which are bare. In the equation, * marks a group on the surface.", "molecules": ["arsine"], "series": [{"series": "dissociative adsorption, as the reaction changes (crystal: Si; face: (001)-2×1; cover of the other sites: none; at the two atoms of one dimer (bare Si and bare Si))", "what_changes": "the reaction", "here": "AsH₃(g) → AsH₂* + H*"}, {"series": "dissociative adsorption, as the crystal changes (reaction: AsH₃(g) → AsH₂* + H*; face: (001)-2×1; cover of the other sites: none; site: the two atoms of one dimer)", "what_changes": "the crystal", "here": "Si, at the two atoms of one dimer (bare Si and bare Si)"}, {"series": "dissociative adsorption, as the crystal changes (reaction: AsH₃(g) → AsH₂* + H*; face: (001)-2×1; cover of the other sites: none; strain: that of growth on Si; at the two atoms of one dimer (bare Si and bare Si))", "what_changes": "the crystal", "here": "Si"}, {"series": "dissociative adsorption, as the face changes (reaction: AsH₃(g) → AsH₂* + H*; crystal: Si; cover of the other sites: none)", "what_changes": "the face", "here": "(001)-2×1, at the two atoms of one dimer (bare Si and bare Si)"}, {"series": "dissociative adsorption, as the cover of the other sites changes (reaction: AsH₃(g) → AsH₂* + H*; crystal: Si; face: (001)-2×1; at the two atoms of one dimer (bare Si and bare Si))", "what_changes": "the cover of the other sites", "here": "none"}, {"series": "dissociative adsorption, as the site changes (reaction: AsH₃(g) → AsH₂* + H*; crystal: Si; face: (001)-2×1; cover of the other sites: none)", "what_changes": "the site", "here": "at the two atoms of one dimer (bare Si and bare Si)"}, {"series": "dissociative adsorption, as the site's atoms change (reaction: AsH₃(g) → AsH₂* + H*; crystal: Si; face: (001)-2×1; cover of the other sites: none; site: the two atoms of one dimer)", "what_changes": "the site's atoms", "here": "at the two atoms of one dimer (bare Si and bare Si)"}, {"series": "dissociative adsorption, as the strain changes (reaction: AsH₃(g) → AsH₂* + H*; crystal: Si; face: (001)-2×1; cover of the other sites: none; at the two atoms of one dimer (bare Si and bare Si))", "what_changes": "the strain", "here": "none"}, {"series": "dissociative adsorption, as the top layers change (reaction: AsH₃(g) → AsH₂* + H*; crystal: Si; face: (001)-2×1; cover of the other sites: none; site: the two atoms of one dimer)", "what_changes": "the top layers", "here": "the crystal's own, at the two atoms of one dimer (bare Si and bare Si)"}, {"series": "dissociative adsorption, as a guest atom changes (reaction: AsH₃(g) → AsH₂* + H*; crystal: Si; face: (001)-2×1; cover of the other sites: none; at the two atoms of one dimer (bare Si and bare Si))", "what_changes": "a guest atom", "here": "none"}], "method": {"structures": "The slab has 7 atomic layers, and was built at the bulk's r²SCAN+rVV10 lattice constants. Its lowest two layers are held, as is the underside's ending of H. The top's reconstruction and cover were chosen, and weren't tested against others. A learned potential (or in a few steps a rule) proposed the step's product, and r²SCAN+rVV10 in our DFT code relaxed it and the surface before the step. Lower forms may exist. The periodic cell is 15.37 by 15.37 Å at 90°, with about 10 Å of vacuum along z. For this record each method relaxed all but the 64 held atoms again, in that same cell, by our quasi-Newton optimiser on VASP's forces, to 0.015 eV/Å unless a doubt says otherwise.", "dft": "Plane-wave PAW DFT in VASP 6.6.1, with a cutoff of 520 eV, the single k-point (0.25, 0.25), Gaussian smearing of 0.02 eV, a dipole correction, and no spin unless a note says so. A value is r²SCAN+rVV10's unless it names another method.", "vibrations": "Each method's force constants are from central differences of its forces, at ±0.03 Å, or ±0.015 Å for an H on C, N, O, F or another H. Only the atoms whose positions are listed move: the added and the reacting groups, some other groups whose bond to H the step stretches, shortens or turns, and some of the atoms that hold them. The others are held in place, and atoms that a translation of the slab relates share their constants.", "bands": "A band gathers nearby modes with one assignment, and gives their summed intensity and their mean wavenumber, weighted by the intensities of r²SCAN+rVV10's modes. Another method's modes, and those with every moving H replaced by D, are matched by overlap, and left out where that is poor. Modes under 300 cm⁻¹ aren't given, nor the slab's own, nor most that are dark because like groups move out of phase. A band's coupling is the kinetic energy that the held neighbours would have as free masses, as a share of its own. It's stated from 4%, where the band is less sure, and the band is left out from 8%, or from 30% for a ligand's own motion. Some that are given still lie among the slab's own phonons, and would mix with them.", "assignments": "Our code makes the assignments, by each bond's share of the potential energy and the bends' kinetic energies. Shares are rough for bends, and for bonds in a ring or a bridge, so a name with a share under half is unsure too. “On” lists a group's bonded neighbours, and a dash says nothing of a bond's order. A force constant is the Cartesian one between the bond's two atoms, along the bond, and not a valence one.", "intensities": "An intensity is the usual double-harmonic one, per mole of cells, for only the named directions of the field. The normal one is from the slope of the whole cell's dipole, so it includes the slab's screening, and is that for a field in the vacuum. That slope is found from the forces in fields of ±0.1 V/Å. The in-plane one sums both directions, from PBEsol's Born charges by perturbation theory, with no dipole correction. These are rough on so few k-points, and what their sum misses zero by is taken off the slab's own heavy atoms. ", "anharmonicity": "“With anharmonicity” is an estimate for stretches of H, which takes each bond as a Morse oscillator whose exponent is from DFT's forces at ±0.06 Å, with one exponent for all of a carbon's H. It's rough for hydrogen-bonded groups."}, "known_errors": ["Against 31 measured bands of groups on semiconductors, r²SCAN+rVV10's wavenumbers (with anharmonicity for stretches of H, and otherwise harmonic) are a median 0.6% off, or 12 cm⁻¹, with 12 too high. 30 are within 6%, and the worst is 7% off. Of 23 differences of 20 cm⁻¹ or more between like bands, 23 have the right sign, and their median error is 30%. That passed our marks, which were a median of 2.5%, nine in ten within 6%, four signs in five, and differences to 50%.", "Intensities weren't checked on surfaces. In 21 measured bands of 8 small gases, r²SCAN+rVV10's are a median 18% off, and lie between 0.7 and 1.6 times the measured ones, which are themselves unsure by 10 to 20%.", "On 10 structures, letting one more shell of atoms move moved the bands above 1200 cm⁻¹ by a median of under 0.1% (at most 0.9%), and moved or split the lower ones by a median 0.7% (at most 7.4%). The former's intensities of over 10 km/mol changed by a median of under 1% (at most 87%).", "On 10 structures, a cutoff of 800 eV with finer grids (or on a metal a finer k-mesh and semicore shells) moved the bands above 1200 cm⁻¹ by a median 0.4% (at most 0.9%), and moved or split the lower ones by a median 0.2% (at most 2.1%). The former's intensities of over 10 km/mol changed by a median 3% (at most 25%).", "Wavenumbers are unscaled, and are for this one structure at rest, with its periodic images moving in phase. Overtones, Fermi resonances, line widths, temperature, other conformers and sites, and coupling to groups that are held are all left out."], "after_the_step": {"moving_atoms": "Si₂AsH₃", "modes_given": "8 of 18", "bands": [{"assignment": "Si–H stretch of SiH on three Si", "at": "Si11", "modes": 1, "harmonic_per_cm": {"r²SCAN+rVV10": 2164, "rev-vdW-DF2": 2085, "PBEsol": 2099}, "with_anharmonicity_per_cm": 2083, "harmonic_with_D_per_cm": 1557, "normal_intensity_km_per_mol": {"r²SCAN+rVV10": 12, "rev-vdW-DF2": 12, "PBEsol": 9.7}, "in_plane_intensity_km_per_mol": {"PBEsol": 17}, "bond_Å": {"r²SCAN+rVV10": 1.491, "rev-vdW-DF2": 1.504, "PBEsol": 1.506}, "force_constant_eV_per_Å2": 16.2}, {"assignment": "As–H stretch of AsH₂ on Si", "at": "As145", "modes": 2, "harmonic_per_cm": {"r²SCAN+rVV10": 2138, "rev-vdW-DF2": 2045, "PBEsol": 2057}, "range_per_cm": [2114, 2145], "with_anharmonicity_per_cm": 2057, "harmonic_with_D_per_cm": 1522, "normal_intensity_km_per_mol": {"r²SCAN+rVV10": 3.9, "rev-vdW-DF2": 3.9, "PBEsol": 3.3}, "in_plane_intensity_km_per_mol": {"PBEsol": 61}, "bond_Å": {"r²SCAN+rVV10": 1.526, "rev-vdW-DF2": 1.542, "PBEsol": 1.539}, "force_constant_eV_per_Å2": 16.2}, {"assignment": "scissor of AsH₂ on Si", "at": "As145", "modes": 1, "harmonic_per_cm": {"r²SCAN+rVV10": 970, "rev-vdW-DF2": 939, "PBEsol": 926}, "harmonic_with_D_per_cm": 690, "normal_intensity_km_per_mol": {"r²SCAN+rVV10": 0.5, "rev-vdW-DF2": 0.3, "PBEsol": 0.3}, "in_plane_intensity_km_per_mol": {"PBEsol": 32}}, {"assignment": "rock of AsH₂ on Si", "at": "As145", "modes": 1, "harmonic_per_cm": {"r²SCAN+rVV10": 638, "rev-vdW-DF2": 611, "PBEsol": 606}, "harmonic_with_D_per_cm": 467, "normal_intensity_km_per_mol": {"r²SCAN+rVV10": 2.1, "rev-vdW-DF2": 2.2, "PBEsol": 2.8}, "in_plane_intensity_km_per_mol": {"PBEsol": 60}}, {"assignment": "bend of SiH on three Si", "at": "Si11", "modes": 2, "harmonic_per_cm": {"r²SCAN+rVV10": 622, "rev-vdW-DF2": 595, "PBEsol": 587}, "range_per_cm": [615, 623], "harmonic_with_D_per_cm": 459, "normal_intensity_km_per_mol": {"r²SCAN+rVV10": 0.1, "rev-vdW-DF2": 0.1, "PBEsol": 0.1}, "in_plane_intensity_km_per_mol": {"PBEsol": 810}}, {"assignment": "wag of AsH₂ on Si", "at": "As145", "modes": 1, "harmonic_per_cm": {"r²SCAN+rVV10": 599, "rev-vdW-DF2": 578, "PBEsol": 565}, "harmonic_with_D_per_cm": 447, "normal_intensity_km_per_mol": {"r²SCAN+rVV10": 4.4, "rev-vdW-DF2": 4.6, "PBEsol": 3.7}, "in_plane_intensity_km_per_mol": {"PBEsol": 45}}], "agreement": "rev-vdW-DF2's wavenumbers lie a mean 3.9% below r²SCAN+rVV10's, and it agrees on the order of 3 of 3 pairs of bands 20 to 200 cm⁻¹ apart. PBEsol's wavenumbers lie a mean 4.6% below r²SCAN+rVV10's, and it agrees on the order of 3 of 3 pairs of bands 20 to 200 cm⁻¹ apart.", "positions_Å": "Si11 8.49 7.69 13.75; Si12 10.89 7.69 13.73; As145 11.71 7.83 15.96; H146 7.92 7.69 15.12; H147 11.66 6.31 16.12; H148 13.15 7.76 15.46"}, "difference_spectrum": {"about": "r²SCAN+rVV10's harmonic spectrum of the moving groups alone, after the step less before, for a field along the normal, with Gaussian lines 20 cm⁻¹ wide at half height. These are its largest peaks above 1030 cm⁻¹ that come from the bands given, each as the km/mol of one line of the same height. A band that only shifts makes a loss beside a gain, though one of the two can be too low or too weak to be listed. Gases aren't included. Nor are any groups that were held, whose intensities can change by as much or more, as an adsorbate screens or turns them.", "peaks": [{"per_cm": 2163, "gain": 12, "mostly": "Si–H stretch of SiH on three Si"}]}, "notes": ["No bands were calculated before the step, where the reacting site has only bare atoms."], "run_times": ["r²SCAN+rVV10 relaxation in VASP, after a rough warm-up in PBEsol (148 atoms): 928 s on 32 vCPUs (Intel Xeon).", "r²SCAN+rVV10 force constants and dipole derivatives by finite differences in VASP, after a rough warm-up in PBEsol, 2 runs (148 atoms): 5,231 to 6,964 s each on 32 vCPUs (AMD EPYC, Intel Xeon).", "r²SCAN+rVV10 forces in two fields along the normal in VASP, after a rough warm-up in PBEsol (148 atoms): 1,364 s on 32 vCPUs (AMD EPYC).", "rev-vdW-DF2 relaxation in VASP, after a rough warm-up in PBEsol (148 atoms): 1,184 s on 16 vCPUs (AMD EPYC).", "rev-vdW-DF2 force constants and dipole derivatives by finite differences in VASP, after a rough warm-up in PBEsol (148 atoms): 10,348 s on 16 vCPUs (Intel Xeon).", "rev-vdW-DF2 forces in two fields along the normal in VASP, after a rough warm-up in PBEsol (148 atoms): 914 s on 16 vCPUs (AMD EPYC).", "PBEsol relaxation in VASP, after a rough warm-up in PBEsol (148 atoms): 881 s on 16 vCPUs (AMD EPYC).", "PBEsol force constants and dipole derivatives by finite differences in VASP, after a rough warm-up in PBEsol (148 atoms): 6,236 s on 16 vCPUs (AMD EPYC).", "PBEsol Born charges by perturbation theory in VASP, after a rough warm-up in PBEsol (148 atoms): 2,372 s on 16 vCPUs (AMD EPYC).", "PBEsol forces in two fields along the normal in VASP, after a rough warm-up in PBEsol (148 atoms): 603 s on 16 vCPUs (AMD EPYC)."]}